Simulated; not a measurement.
{"formula": "PdZn15", "space_group": "P-6m2", "property": "plasma frequency and Fermi velocity", "method": {"name": "r²SCAN", "program": "The DFT code and BoltzTraP2 26.3.1", "known_error": "In our tests on 28 metals, its plasma frequencies missed the measured ones by 13% in the median and were mostly too high, most of all in the magnets Fe and FeSn, at 1.7 and 2.6 times the measured."}, "notes": ["BoltzTraP2 interpolated the bands from 8976 irreducible k-points. The sums over the Fermi surface are at 300 K, without spin–orbit coupling. The plasma frequency is Drude's, unscreened. All electrons are taken to have one mean free path λ, which isn't calculated. Correlations that make electrons heavier are left out."], "structure": {"cell": {"a": 5.489, "c": 8.563}, "sites": [["Pd", "1a", 0, 0, 0], ["Zn", "1b", 0, 0, 0.5], ["Zn", "2h", "1/3", "2/3", 0.2538], ["Zn", "3j", 0.4984, 0.5016, 0], ["Zn", "3k", 0.5007, 0.4993, 0.5], ["Zn", "6n", 0.8334, 0.1666, 0.25]], "relaxed_in": "r²SCAN", "starting_structure": "a calculated one from the Alexandria database"}, "values": {"plasma_frequency_eV": 6.86, "rms_fermi_velocity_1e5_m_per_s": 12.3, "resistivity_times_mean_free_path_1e-16_ohm_m2": 13.4, "lowest_plasma_frequency_eV": 6.82, "highest_plasma_frequency_eV": 6.96, "resistivity_times_mean_free_path_along_best_axis_1e-16_ohm_m2": 13.2, "resistivity_times_mean_free_path_along_worst_axis_1e-16_ohm_m2": 13.6}, "ground_state": {"method": "r²SCAN", "program": "dft", "energy_above_hull_meV_per_atom": 1, "magnetic_order": "none"}, "notes_on_the_results": {"notes": ["The plasma frequency is 6.82 eV in the ab plane and 6.96 along c, with a root mean square of 6.86. On their own k-mesh, these sums have 0.17 states per eV and atom at the Fermi level.", "The resistivity times λ is 13.6 × 10⁻¹⁶ Ω m² in the ab plane and 13.2 along c, with a harmonic mean of 13.4."]}, "run_times": {"this_property": ["r²SCAN single point with band energies, 19 runs (16 atoms, 245 k-points): from 8 s (bands at 48 k-points) to 1.7 min (bands at 1,664 k-points) on 16 vCPUs (AMD EPYC), summing to 20 min.", "BoltzTraP2, band interpolation and Boltzmann transport, 5 runs (16 atoms, 8 bands): from 19 s (198 irreducible k-points) to 33 s (1,296 irreducible k-points) on 4 vCPUs (AMD EPYC), summing to 2.0 min.", "BoltzTraP2, band interpolation and Boltzmann transport, 2 runs (16 atoms, 8 bands): 72 s (3,328 irreducible k-points) and 7.9 min (8,976 irreducible k-points) on 32 vCPUs (Intel Xeon).", "Together these used 10 vCPU-hours."]}}